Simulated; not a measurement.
{"formula": "CuMgF6", "space_group": "R-3", "property": "infrared spectrum", "method": {"name": "r²SCAN, from the harmonic vibrations at Γ and the Born charges, with those charges from Berry phases, and with the electronic permittivity in HSE06", "program": "dft", "known_error": "In our tests of r²SCAN on 200 measured infrared and Raman lines of 41 crystals, half of the frequencies were within 1.6% and nine in ten within 7%, soft ones worst, but no intensity was compared with a measurement; none of those tests was on a magnet."}, "notes": ["In our tests HSE06's electronic permittivity was 5% below the measured one in MnO, and 7 to 25% below PBEsol+U's in four oxides.", "By symmetry, the optical modes are 3Ag + 3Eg, seen in Raman spectra alone; and 4Au + 4Eu, seen in infrared spectra alone.", "Only a few kinds of bond are examined in naming a mode's motion, so it may also stretch others.", "The magnetic order has less symmetry than the atoms, and the modes are averaged over its domains, so any splitting that it causes is left out.", "The lines are at their harmonic, transverse frequencies. Stability away from Γ wasn't calculated. Intensities are areas, averaged over directions and for a mole of the formula as it's written. A relative one has the largest as 100, and is null where symmetry forbids the line. Brackets give the direction of the field that is absorbed. Only the main shares of the kinetic energy are given.", "The remaining notes are on the crystal's structure and ground state.", "r²SCAN can choose the wrong magnetic order, or give one to a crystal that really has none."], "caution": "The crystal's structure or ground state is in some doubt; see the notes after the results.", "values": {"infrared_active_lines": 8, "strongest_line_cm-1": 581, "its_intensity_km_per_mol": 616, "total_intensity_km_per_mol": 2000, "highest_polar_longitudinal_frequency_cm-1": 643, "lines": [{"frequency_cm-1": 147, "symmetry": "Eg", "relative_intensity": null, "raman_active": true, "kinetic_energy": "F 100%"}, {"frequency_cm-1": 191, "symmetry": "Eu (⊥ c)", "relative_intensity": 6, "raman_active": false, "kinetic_energy": "F 92%"}, {"frequency_cm-1": 211, "symmetry": "Ag", "relative_intensity": null, "raman_active": true, "kinetic_energy": "F 100%"}, {"frequency_cm-1": 213, "symmetry": "Au (∥ c)", "relative_intensity": 14, "raman_active": false, "kinetic_energy": "F 68%, Mg 32%"}, {"frequency_cm-1": 276, "symmetry": "Eu (⊥ c)", "relative_intensity": 40, "raman_active": false, "kinetic_energy": "F 41%, Mg 41%, Cu 18%"}, {"frequency_cm-1": 287, "symmetry": "Ag", "relative_intensity": null, "raman_active": true, "kinetic_energy": "F 100%"}, {"frequency_cm-1": 290, "symmetry": "Au (∥ c)", "relative_intensity": 11, "raman_active": false, "kinetic_energy": "F 79%, Cu 19%"}, {"frequency_cm-1": 303, "symmetry": "Eg", "relative_intensity": null, "raman_active": true, "kinetic_energy": "F 100%"}, {"frequency_cm-1": 377, "symmetry": "Au (∥ c)", "relative_intensity": 37, "raman_active": false, "kinetic_energy": "Mg 54%, F 31%, Cu 16%"}, {"frequency_cm-1": 380, "symmetry": "Eg", "relative_intensity": null, "raman_active": true, "kinetic_energy": "F 100%", "motion": "stretches Cu–F"}, {"frequency_cm-1": 388, "symmetry": "Eu (⊥ c)", "relative_intensity": 54, "raman_active": false, "kinetic_energy": "F 42%, Mg 38%, Cu 20%"}, {"frequency_cm-1": 554, "symmetry": "Ag", "relative_intensity": null, "raman_active": true, "kinetic_energy": "F 100%", "motion": "stretches Cu–F"}, {"frequency_cm-1": 581, "symmetry": "Eu (⊥ c)", "relative_intensity": 100, "raman_active": false, "kinetic_energy": "F 69%, Cu 31%", "motion": "stretches Cu–F"}, {"frequency_cm-1": 582, "symmetry": "Au (∥ c)", "relative_intensity": 63, "raman_active": false, "kinetic_energy": "F 66%, Cu 33%", "motion": "stretches Cu–F"}]}, "structure": {"cell": {"a": 4.874, "c": 13.169}, "sites": [["Cu", "3a", 0, 0, 0], ["Mg", "3b", 0, 0, 0.5], ["F", "18f", 0.0201, 0.3714, 0.7469]], "relaxed_in": "r²SCAN", "starting_structure": "a calculated one from the Alexandria database"}, "ground_state": {"method": "r²SCAN", "program": "dft", "energy_above_hull_meV_per_atom": 86, "magnetic_order": "antiferromagnetic"}, "notes_on_the_results": {"notes": ["The Born charges, as means over directions and each element's atoms, are 2.17 for Cu, 2.63 for Mg and −0.80 for F. A line's dipole needn't follow from the mean Born charges, since their principal values run from −1.55 to −0.37 for F.", "The remaining notes are on the crystal's structure and ground state.", "A distortion to a lower symmetry strains the crystal by up to 3.0% and shifts atoms by up to 0.04 Å, which is averaged out in the structure that is given.", "Without a U, the gap in r²SCAN of a compound with moments on an open d shell can be several times too narrow."]}, "run_times": {"this_property": ["r²SCAN finite-difference Γ-point phonons with their ground state (16 atoms, 224 k-points, spin-polarised): 9.3 min on 16 vCPUs (Intel Xeon).", "r²SCAN single point with Berry-phase polarisation, 25 runs (16 atoms, 280 k-points, spin-polarised): 15 to 54 s each on 16 vCPUs, summing to 14 min.", "HSE06 single point (16 atoms, 48 k-points, spin-polarised): 36 s on 16 vCPUs (Intel Xeon).", "HSE06 DFPT permittivity and Born charges with their ground state (16 atoms, 48 k-points, further k-points of its own for the field's response, spin-polarised): 9.9 min on 32 vCPUs (Intel Xeon).", "Together these used 12 vCPU-hours."]}}